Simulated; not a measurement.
{"formula": "Y3Ir2In", "space_group": "P4/mmm", "property": "Mössbauer parameters", "of": {"nucleus": "193Ir"}, "method": {"name": "r²SCAN", "program": "dft", "known_error": "These runs use the DFT code's usual PAW data, as the ground state did."}, "notes": ["The hyperfine field rests on the calculated magnetic order, leaves out its orbital and dipolar parts, which can be as large, and isn't given as a value. It has hardly been tested at this nucleus, and may be several times off.", "Spin–orbit coupling is left out, which can move the gradients at and beside Ir and In. In our tests it moved some heavy elements' by next to nothing, and Bi's in Bi₂Se₃ by over half.", "The gradients are those of the magnetic state, whose order, uneven filling of the orbitals or slight distortion can give a site a gradient or an asymmetry that the structure's symmetry forbids."], "caution": "The crystal's structure or ground state is in some doubt; see the notes after the results.", "structure": {"cell": {"a": 3.382, "c": 11.691}, "sites": [["Y", "1a", 0, 0, 0], ["Y", "2g", 0, 0, 0.2968], ["Ir", "2h", 0.5, 0.5, 0.1524], ["In", "1d", 0.5, 0.5, 0.5]], "relaxed_in": "r²SCAN", "starting_structure": "a calculated one from the Alexandria database"}, "values": {"sites": {"Ir": {"isomer_shift_mm_per_s": 1.52, "quadrupole_splitting_mm_per_s": 0.92, "Vzz_1e21_V_per_m2": 5.97, "asymmetry": 0, "Vzz_axis": "along c", "contact_hyperfine_field_T": null}}}, "ground_state": {"method": "r²SCAN", "program": "dft", "energy_above_hull_meV_per_atom": 32, "magnetic_order": "antiferromagnetic", "kind_of_order_is_decided_in_this_method": false}, "notes_on_the_results": {"notes": ["The parameters are for atoms at rest. Velocities are for the γ ray of 73 keV. The splitting has the sign of eQVzz, for the ground level's tabulated quadrupole moment Q of +751 mb (Stone, IAEA, INDC(NDS)-0833, 2021).", "At Ir the calculation gives a contact hyperfine field of size 31.1 T.", "By Löwdin's projections in the DFT code, Ir's d orbitals hold 8.13 electrons, and dxy + dx²−y² − (dxz + dyz)/2 − dz² is −0.07, with z along the axis of Vzz. These counts move charge from anions to cations, so they compare only between sites with like neighbours, and to about 0.03 electron. A positive imbalance makes Vzz more positive, but uneven p orbitals, which aren't counted, often outweigh it.", "The isomer shift is against Ir metal, from the density at the nucleus by a straight line that is fitted to the measured shifts of 7 sites. So few sites make the known error itself unsure, and five of them are complex ions, which we calculated in salts of our own choice.", "The remaining notes are on the crystal's structure and ground state.", "The magnetic order is undecided, since the lowest states are too close to rank with confidence. DFT often gives a metal weak moments that the real one lacks, so this one's may not be real."]}, "run_times": {"this_property": ["r²SCAN single point with electric field gradients (6 atoms, 2,890 k-points, spin-polarised): 3.5 min on 4 vCPUs (Intel Xeon).", "r²SCAN single point with electric field gradients on a coarser k-mesh as a check (6 atoms, 1,352 k-points, spin-polarised): 3.2 min on 4 vCPUs (Intel Xeon).", "r²SCAN single point (6 atoms, 600 k-points, spin-polarised): 1.9 min on 4 vCPUs (AMD EPYC).", "Together these used 34 vCPU-minutes."]}}